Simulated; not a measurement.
{"material": "amorphous Hf₆₅Si₁₉Ba₁₆ oxide", "family": "amorphous high-κ oxides", "design": {"base": "Hf", "second": "Ba", "second_percent": 16, "third": "Si", "third_percent": 19, "fourth": null, "fourth_percent": 0, "nitrogen": 0}, "nominal_atomic_percent": {"Ba": 5.63, "Hf": 22.89, "O": 64.79, "Si": 6.69}, "method": "One cell of this glass, which learned potentials quenched from the melt and DFT then relaxed. One cell's values scatter about the glass's. Springs kept the hot anions from pairing. So fast a quench leaves more disorder than a real glass has, and the composition may really crystallise or unmix. VASP then calculated the cells in r²SCAN+rVV10 at one k-point, without spin. A cell counts as relaxed if no force is over 0.15 eV/Å. A learned potential proposes how the ions follow a strain or a field, and directions in which it slides are pinned. That can leave one cell's modulus a fifth too high. The moduli are Voigt's averages, an upper bound. Neighbours are counted within 1.32 times the cation's usual distance to its three nearest anions, and their means are over the cations. The mean bond length averages each kind of bond's median. The formation energy is from the elements' crystals and molecules, whose runs had their own cutoff and k-meshes, with no correction. The electrons' responses are plain r²SCAN's. The spectrum is of independent electrons on a finer mesh, with the empty bands raised by HSE06's shift. Tauc's line is fitted where α is 30,000 to 200,000 per cm, and no gap is given where it ends well below the cells' lowest transitions. The index is at 633 nm, from ε∞ in a finite field, with that spectrum's dispersion.", "check_against_measurements": {"summary": "Against measurements on dense films and bulk glasses of oxides and oxynitrides, this method's mean error, and its root-mean-square error in a change, were: density 1% low and 5% (45 cases); Young's modulus 18% low and 21% (29 cases); index 1% high and 3% (34 cases); dielectric constant κ 3% low and 37% (76 cases); Tauc gap 13% low and 23% (31 cases, and 1 with no value). Over amorphous materials of all sorts, they were 1% high and 2% for 50 bond lengths, and 1% high and 13% for 53 coordination numbers. No formation energy or thermal conductivity was compared.", "properties": {"density": {"bar": "met", "least_change_taken_as_resolved": "12%"}, "Young's modulus": {"bar": "missed, with an error in a change of 21% (23% among films), against a bar of 11% and 64% for predicting no change", "least_change_taken_as_resolved": "26%"}, "refractive index": {"bar": "missed, with an error in a change of 4.1% among films, against a bar of 3.5% and 19% for predicting no change", "least_change_taken_as_resolved": "7%"}, "dielectric constant κ": {"bar": "missed, with an error in a change of 37% (45% among films), against a bar of 15% and 90% for predicting no change", "least_change_taken_as_resolved": "57%"}, "Tauc gap": {"bar": "missed, with an error in a change of 23%, against a bar of 9% and 39% for predicting no change", "least_change_taken_as_resolved": "26%"}, "mean bond length": {"bar": "missed, with an error in a change of 2.7% among films, against a bar of 2% and 22% for predicting no change", "least_change_taken_as_resolved": "4%"}, "mean coordination number": {"bar": "missed, with an error in a change of 13% (15% among films), against a bar of 10% and 69% for predicting no change", "least_change_taken_as_resolved": "17%"}}}, "atoms_in_the_cell": {"Ba": 6, "Hf": 23, "O": 64, "Si": 6}, "density_g_per_cm3": 7.092, "youngs_modulus_gpa": 96.238, "mean_coordination": 5.886, "mean_bond_length_angstrom": 2.201, "formation_energy_ev_per_atom": -3.528, "static_dielectric_constant": 12.545, "refractive_index": 1.886, "tauc_gap_ev": 5.836, "bulk_modulus_gpa": 69.102, "shear_modulus_gpa": 37.952, "electronic_dielectric_constant": 3.47, "hse06_gap_between_levels_at_gamma_ev": 5.556, "failures": [], "structure_from_the_learned_potential": {"cubic_cell_side_angstrom": 11.313, "positions_angstrom": {"Ba": [[6.308, 4.837, 4.485], [7.688, 1.76, 1.184], [2.306, 2.157, 7.497], [2.331, 9.19, 8.904], [0.567, 0.505, 1.048], [3.355, 5.093, 0.927]], "Hf": [[9.14, 7.882, 5.378], [4.045, 2.067, 3.4], [8.141, 5.606, 0.033], [5.046, 6.112, 7.865], [0.427, 7.634, 0.332], [0.397, 4.991, 5.272], [9.801, 7.13, 8.814], [5.917, 3.154, 9.745], [7.233, 7.821, 2.617], [10.951, 11.146, 5.393], [9.107, 9.382, 11.06], [11.294, 4.014, 10.556], [5.003, 0.188, 8.847], [3.133, 10.575, 5.527], [8.493, 4.668, 7.653], [7.395, 1.294, 5.155], [1.486, 5.662, 8.57], [8.428, 10.357, 7.564], [6.168, 9.257, 5.383], [3.703, 7.316, 4.673], [9.235, 10.307, 2.884], [0.754, 7.784, 3.746], [4.085, 1.228, 0.275]], "O": [[0.797, 3.919, 1.156], [2.206, 8.873, 4.615], [7.195, 3.911, 11.234], [4.687, 9.695, 10.024], [10.982, 4.29, 3.517], [8.923, 8.611, 1.701], [6.886, 6.363, 1.336], [1.31, 10.828, 6.338], [0.411, 7.376, 8.408], [8.868, 0.349, 9.169], [4.803, 10.462, 4.061], [4.491, 3.074, 11.265], [10.437, 5.035, 9.041], [9.768, 4.758, 1.001], [3.471, 7.495, 2.524], [10.194, 4.158, 6.369], [7.881, 9.319, 4.144], [8.303, 2.886, 6.039], [9.127, 6.542, 7.021], [9.958, 9.603, 6.425], [8.244, 6.718, 4.004], [3.13, 6.67, 8.436], [1.241, 8.873, 1.994], [0.199, 6.457, 2.086], [9.244, 0.685, 6.307], [5.836, 7.652, 8.763], [7.184, 8.813, 10.796], [4.397, 5.967, 5.921], [10.919, 6.788, 5.177], [10.099, 2.303, 10.577], [9.155, 9.033, 8.976], [2.817, 1.62, 1.787], [0.972, 5.955, 10.694], [1.929, 6.2, 4.393], [5.172, 2.066, 8.202], [1.585, 4.661, 6.838], [11.214, 9.436, 10.941], [4.058, 3.96, 3.197], [8.019, 2.935, 8.908], [6.689, 5.038, 7.063], [5.688, 7.66, 4.081], [10.327, 2.261, 8.007], [4.309, 8.779, 6.049], [3.08, 1.186, 4.895], [10.915, 0.028, 3.386], [8.078, 5.857, 9.357], [6.612, 10.195, 8.611], [10.45, 8.972, 4.027], [3.64, 10.05, 1.639], [6.744, 11.078, 6.208], [5.926, 1.093, 10.558], [1.579, 3.727, 9.504], [9.749, 7.252, 10.94], [5.915, 2.226, 4.294], [6.248, 9.534, 2.009], [9.268, 11.037, 0.961], [8.206, 0.652, 3.505], [11.229, 1.914, 5.561], [5.256, 0.717, 2.019], [3.767, 11.017, 7.343], [4.923, 4.759, 9.26], [3.192, 0.596, 9.952], [7.546, 8.581, 6.601], [2.518, 8.023, 0.088]], "Si": [[11.073, 4.833, 2.028], [5.048, 10.453, 2.444], [9.281, 1.9, 9.207], [6.086, 8.975, 9.632], [2.84, 8.618, 1.561], [9.94, 2.452, 6.396]]}}, "structure_relaxed_by_dft": {"cubic_cell_side_angstrom": 11.275, "positions_angstrom": {"Ba": [[6.274, 4.822, 4.531], [7.679, 1.788, 1.2], [2.237, 2.107, 7.439], [2.32, 9.171, 8.837], [0.571, 0.493, 1.041], [3.422, 5.155, 0.791]], "Hf": [[9.111, 7.836, 5.368], [4.017, 2.087, 3.357], [8.118, 5.615, 0.023], [5.024, 6.1, 7.889], [0.422, 7.61, 0.326], [0.405, 4.949, 5.22], [9.742, 7.099, 8.774], [5.912, 3.171, 9.707], [7.214, 7.789, 2.603], [10.907, 11.049, 5.379], [9.077, 9.366, 11.026], [11.274, 3.989, 10.521], [4.999, 0.233, 8.775], [3.12, 10.542, 5.482], [8.484, 4.618, 7.627], [7.339, 1.295, 5.168], [1.457, 5.631, 8.514], [8.382, 10.312, 7.556], [6.145, 9.208, 5.376], [3.691, 7.277, 4.65], [9.189, 10.281, 2.88], [0.746, 7.755, 3.73], [4.085, 1.205, 0.243]], "O": [[0.825, 3.924, 1.141], [2.208, 8.849, 4.566], [7.187, 3.911, 11.197], [4.663, 9.759, 10.062], [10.911, 4.238, 3.485], [8.93, 8.567, 1.708], [6.832, 6.354, 1.31], [1.302, 10.757, 6.335], [0.388, 7.343, 8.336], [8.851, 0.317, 9.164], [4.809, 10.439, 4.06], [4.491, 3.057, 11.229], [10.398, 5.006, 9.008], [9.737, 4.743, 0.978], [3.455, 7.456, 2.499], [10.184, 4.117, 6.342], [7.861, 9.257, 4.15], [8.27, 2.877, 6.048], [9.083, 6.489, 6.979], [9.905, 9.543, 6.434], [8.218, 6.676, 3.981], [3.098, 6.652, 8.393], [1.235, 8.847, 1.98], [0.184, 6.438, 2.075], [9.209, 0.673, 6.291], [5.752, 7.653, 8.821], [7.149, 8.796, 10.81], [4.395, 5.955, 5.929], [10.873, 6.74, 5.139], [10.096, 2.266, 10.569], [9.101, 8.99, 8.958], [2.811, 1.582, 1.749], [0.971, 5.945, 10.639], [1.918, 6.175, 4.375], [5.197, 2.106, 8.126], [1.585, 4.623, 6.788], [11.175, 9.418, 10.892], [4.05, 3.982, 3.148], [8.012, 2.901, 8.905], [6.636, 4.966, 7.129], [5.664, 7.624, 4.049], [10.316, 2.225, 7.991], [4.279, 8.742, 6.026], [3.037, 1.19, 4.846], [10.864, 0.039, 3.368], [8.052, 5.837, 9.315], [6.579, 10.157, 8.604], [10.435, 8.981, 4.06], [3.654, 10.015, 1.648], [6.714, 11.022, 6.214], [5.932, 1.122, 10.49], [1.589, 3.711, 9.456], [9.714, 7.227, 10.901], [5.868, 2.218, 4.293], [6.289, 9.549, 2.029], [9.215, 11.013, 0.968], [8.153, 0.644, 3.523], [11.209, 1.864, 5.54], [5.251, 0.744, 2.009], [3.781, 10.992, 7.28], [4.879, 4.803, 9.34], [3.178, 0.651, 9.847], [7.502, 8.513, 6.604], [2.515, 8.018, 0.061]], "Si": [[11.038, 4.813, 2.006], [5.058, 10.444, 2.444], [9.272, 1.871, 9.2], [6.035, 8.986, 9.665], [2.837, 8.595, 1.544], [9.918, 2.411, 6.373]]}}, "run_times": ["melt and quench on the learned potential PET-MAD-S 1.6 (with VASP's single points, to correct its pressure), 6 runs (99 to 102 atoms): 6,385 to 8,451 s each on 4 vCPUs (AMD EPYC).", "r²SCAN+rVV10 relaxation in VASP, 6 runs (99 to 102 atoms): 330 to 968 s each on 16 vCPUs (AMD EPYC, Intel Xeon).", "r²SCAN response to a field in VASP, 4 runs (99 to 102 atoms): 1,088 to 2,795 s each on 16 vCPUs (AMD EPYC, Intel Xeon).", "r²SCAN+rVV10 force constants in VASP, 4 runs (99 to 102 atoms): 605 to 916 s each on 16 vCPUs (AMD EPYC, Intel Xeon).", "r²SCAN+rVV10 elastic constants in VASP, 6 runs (99 to 102 atoms): 992 to 1,890 s each on 16 vCPUs (AMD EPYC, Intel Xeon).", "HSE06 levels in VASP, 4 runs (99 to 102 atoms): 275 to 429 s each on 16 vCPUs (AMD EPYC, Intel Xeon).", "r²SCAN optical spectrum in VASP, 4 runs (99 to 102 atoms): 798 to 1,214 s each on 16 vCPUs (AMD EPYC)."]}